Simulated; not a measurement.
{"formula": "Cr", "space_group": "Im-3m", "property": "the elastic constants, and the bulk, shear and Young's moduli", "method": {"name": "small strains, starting from the crystal as relaxed in r²SCAN+rVV10", "program": "our DFT code", "run_in": "r²SCAN+rVV10", "as_run": ["Our DFT code strained the relaxed crystal, in r²SCAN+rVV10."], "in_general": "The cell is strained slightly along each independent direction, its atoms are relaxed, and the elastic constants are read from the stresses, in the ground state's own method and magnetic order. The moduli are Hill's means for a dense polycrystal at 0 K. They say how a perfect crystal gives at first, and nothing of when it yields or breaks. Our DFT code, VASP or ABINIT gives the forces and stresses, and our own scripts fit the constants to them. Outside our DFT code they also relax the atoms, and they correct VASP's stress for its cutoff."}, "notes": ["Our DFT code strained the relaxed crystal, in r²SCAN+rVV10."], "structure": {"cell": {"a": 2.945}, "sites": [["Cr", "2a", 0, 0, 0]], "relaxed_in": "r²SCAN+rVV10", "starting_structure": "a measured one from the Crystallography Open Database"}, "values": {"bulk_modulus_in_GPa": 113, "shear_modulus_in_GPa": 127, "Young's_modulus_in_GPa": 276}, "notes_on_the_results": {"notes": ["Elastic constants in GPa (atoms relaxed under strains of about 2%): C₁₁ = 320, C₁₂ = 9.3, C₄₄ = 111.", "A polycrystal, by Hill's mean: bulk modulus 113 GPa, shear modulus 127 GPa, Young's modulus 276 GPa, Poisson's ratio 0.09."]}, "run_times": {"this_calculation": ["Our DFT code, r²SCAN+rVV10 relaxation in a fixed cell for the elastic constants, 3 runs (2 atoms, 28×28×28 k-mesh, spin-polarised, 1 step): 10 to 32 s each on 16 vCPUs (AMD EPYC), summing to 73 s."]}}